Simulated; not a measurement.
{"formula": "ZnScInTe3", "space_group": "P2_1/m", "property": "refractive index and optical absorption", "method": {"name": "r²SCAN+rVV10 by independent particles, moved to HSE06's gap, without excitons, local fields, phonons or spin–orbit coupling", "program": "dft", "known_error": "In our tests on 54 crystals with direct gaps over 1.2 eV, it missed the refractive index measured below the gap by 3% on average, while Abbe numbers were about a quarter too high, and absorption near the edge was often only half the measured."}, "notes": ["If p, d or f levels of Te form a band edge, spin–orbit coupling mixes them, which can brighten a weak or forbidden transition, though not one that parity forbids, and can shrink the spread between polarisations.", "Coordinates of k are in the reciprocal axes of the conventional cell.", "The remaining notes are on the crystal's structure and ground state.", "Without spin–orbit coupling, a narrow gap in r²SCAN+rVV10 of a compound of Sb, Te, Hg or Tl can be too wide as well as too narrow."], "caution": "Some of these results are doubtful; see the notes after them.", "structure": {"cell": {"a": 8.417, "b": 4.192, "c": 10.802, "beta": 109.19}, "sites": [["Zn", "2e", 0.078, 0.25, 0.1101], ["Sc", "2e", 0.6871, 0.25, 0.645], ["In", "2e", 0.2646, 0.25, 0.7858], ["Te", "2e", 0.0665, 0.25, 0.349], ["Te", "2e", 0.5605, 0.25, 0.3622], ["Te", "2e", 0.7551, 0.25, 0.9402]], "relaxed_in": "r²SCAN+rVV10", "starting_structure": "a calculated one from the Open Quantum Materials Database"}, "values": {"refractive_index_at_long_wavelengths": 3.25, "electronic_permittivity": 10.6, "refractive_index_at_589_nm": 4.25, "refractive_index_at_589_nm_by_polarisation": {"at 14° from a": 3.92, "at 33° from c": 4.14, "along b": 4.67}, "birefringence_at_long_wavelengths": 0.127, "birefringence_at_589_nm": 0.752, "abbe_number": null, "onset_of_direct_absorption_at_1_per_μm_eV": 1.49, "onset_above_band_gap_eV": 0.64, "onset_of_direct_absorption_at_10_per_μm_eV": 2.08, "direct_absorption_at_589_nm_per_μm": 12, "efficiency_of_an_ideal_solar_cell_0.5_μm_thick_by_direct_absorption_percent": 15.1}, "ground_state": {"method": "r²SCAN+rVV10", "program": "dft", "energy_above_hull_meV_per_atom": 67, "magnetic_order": "none"}, "notes_on_the_results": {"notes": ["Every transition is moved up by 0.39 eV, which makes the least direct gap 1.35 eV, as in HSE06. The band gap in HSE06 is 0.85 eV, and without phonons nothing is absorbed between the two.", "The transition across r²SCAN+rVV10's least direct gap, at a point near k = (0.13, 0, −0.42), is weak: its Kane energy 2|p|²/m is 0.11 eV, as a mean over polarisations. The first transition at that point whose mean Kane energy is 1 eV or more lies 0.95 eV higher.", "Some polarisation reaches 1 per μm at 1.38 eV, and at 1.72 eV all of them do, a spread of 0.35 eV. The first polarisation lies at 10° from c and the last at 38° from a, 81° apart.", "Up to 8 eV, the mean ε₂, smoothed by 0.1 eV, has a peak of 16 at 4.1 eV.", "Light of 589 nm lies above the direct gap, so the index there is the real part of a complex one, which we haven't tested and which can change fast with the wavelength. The mean index rises by 0.1880 from 656 to 486 nm, for an Abbe number of 17.3, which doesn't count, since the crystal absorbs at or near those wavelengths.", "Sunlight (AM1.5G) offers 52.3 mA/cm² above the band gap of 0.85 eV, of which a film 500 nm thick on a mirror, with no reflection at its front, absorbs 29.8 by direct transitions. With only the radiative loss of a perfect absorber with that gap, a film's efficiency would be 15.1%. With so indirect a gap a real film also absorbs with a phonon's help, as silicon does, and could be far more efficient.", "Spin–orbit coupling, which is left out, narrows the least direct gap by 0.08 eV, and may move the onsets by as much.", "The onsets share the error of HSE06's gap. In our tests on 27 semiconductors to which it gave under 1 eV, HSE06 missed the measured gap by 0.2 eV on average.", "The remaining notes are on the crystal's structure and ground state.", "Started from a learned potential's guess instead, DFT relaxes the crystal into another form, with space group P2_1/m and 30.07 Å³ per atom, which is 10 meV per atom lower, and which the energy above the hull doesn't count."]}, "run_times": {"this_property": ["HSE06 single point with band energies (12 atoms, 50 k-points, bands at 8 k-points): 25 s on 16 vCPUs (AMD EPYC).", "r²SCAN+rVV10 single point with independent-particle optics (12 atoms, 100 k-points, 50-point k-mesh for the optics, 158 bands, k·p interpolation between the k-points): 24 s on 16 vCPUs (AMD EPYC).", "r²SCAN+rVV10 single point with independent-particle optics (12 atoms, 100 k-points, 1 k-point for the optics, 30 empty bands): 14 s on 16 vCPUs (AMD EPYC).", "Together these used 17 vCPU-minutes."]}}